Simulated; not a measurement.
{"formula": "La2Pd3Sn5", "space_group": "Ibam", "property": "orbital make-up of the electronic states", "method": {"name": "r²SCAN, with Löwdin's projections of the states", "program": "our DFT code", "known_error": "In our tests on 61 crystals, our DFT code and VASP agreed within 0.05 eV on a centre and 1 point on a share nine times in ten, but another choice of orbitals often changes a share by 10 to 60% of itself, and typically moves a centre by 0.1 eV, or by 0.3 for an early metal's d and 0.7 for a metal's p."}, "notes": ["Our DFT code projects the states on free atoms' orbitals, made orthogonal by Löwdin's method, and our own script averages over energy, so counts and shares are approximate.", "A shell's centre is the mean energy of the middle 80% of its filled states, over all its element's atoms, and its marks are the means around their 10% and 90% points. Its count includes its share of the bonds, so a formally empty shell has one too.", "Energies are from the Fermi level, and states are counted down to −12 eV, or −17 for La 5d, Sn 5s and Sn 5p. A shell may have gaps between its marks, so its centre is a mean and needn't be a level. Weight in a distant band can pull a mark far out, and the centre too.", "Densities of states are of both spins, and are converged to about 5%, except beside narrow peaks and in dips. Those at the Fermi level are averaged over about 0.1 eV, so beside a steep edge they take in its tail.", "The rest of the states lies in shells that aren't named, such as most elements' outer s, or in no orbital, as between the atoms. Most metals' empty p shells aren't projected on, so their neighbours' counts and shares take in part of that weight.", "The d shell of La is wide enough to take in part of the neighbours' states, so its weight in the filled states and at the Fermi level can be too high.", "The f shell of La is empty in the free atom, so its count is mixed in from other states, and its weight in the filled states and at the Fermi level depends much on the projection.", "These states are calculated without spin–orbit coupling, which would split Sn 5p."], "structure": {"cell": {"a": 10.964, "b": 12.961, "c": 6.638}, "sites": [["La", "8j", 0.2323, 0.3625, 0], ["Pd", "4a", 0, 0, 0.25], ["Pd", "8j", 0.1079, 0.638, 0], ["Sn", "4b", 0.5, 0, 0.25], ["Sn", "8g", 0, 0.2286, 0.25], ["Sn", "8j", 0.1603, 0.0954, 0]], "relaxed_in": "r²SCAN", "starting_structure": "a calculated one from the Alexandria database"}, "values": {"filled_shells": {"La 5d": {"electrons_per_atom": 2.2, "centre_eV": -2.43, "lower_mark_eV": -7.1, "upper_mark_eV": -0.5}, "La 4f": {"electrons_per_atom": 0.2, "centre_eV": -1.65, "lower_mark_eV": -4.9, "upper_mark_eV": -0.2}, "Pd 4d": {"electrons_per_atom": 9.3, "centre_eV": -3.66, "lower_mark_eV": -4.9, "upper_mark_eV": -2.2}, "Sn 5s": {"electrons_per_atom": 1.4, "centre_eV": -7.79, "lower_mark_eV": -10.0, "upper_mark_eV": -2.9}, "Sn 5p": {"electrons_per_atom": 2.6, "centre_eV": -3.16, "lower_mark_eV": -6.6, "upper_mark_eV": -0.9}}, "states_at_the_fermi_level_per_eV_per_atom": 0.33, "mean_states_per_eV_per_atom_in_ranges_from_the_fermi_level": {"−1.5 to 0 eV": 0.46, "−0.3 to 0 eV": 0.29, "0 to 0.3 eV": 0.39, "0 to 1.5 eV": 0.62}, "shares_at_the_fermi_level_percent": {"Sn 5p": 38, "La 5d": 24, "Pd 4d": 17, "Sn 5s": 9, "La 4f": 7, "the rest": 6}, "states_at_the_fermi_level_per_eV_per_atom_of_its_element": {"La 5d": 0.4, "La 4f": 0.12, "Pd 4d": 0.19, "Sn 5s": 0.058, "Sn 5p": 0.25}}, "ground_state": {"method": "r²SCAN", "program": "our DFT code", "energy_above_hull_meV_per_atom": 0, "magnetic_order": "none"}, "notes_on_the_results": {"notes": ["Within 1.5 eV of the Fermi level the density of states, per eV and atom and averaged over about 0.1 eV, is highest (1.67) at the upper end of that range. Within 1.5 eV of the Fermi level it is lowest (0.28) at +0.50 eV."]}, "run_times": {"this_property": ["Our DFT code, r²SCAN single point with density of states (20 atoms, 6×6×6 k-mesh, 12×12×12 k-mesh for the density of states): 2.5 min on 16 vCPUs (AMD EPYC)."]}}